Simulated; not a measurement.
{"fragment": "CH2C", "formula": "C2H2", "face": "Mo(111)", "about": "Part of a network of reactions for the thermal atomic layer deposition of Mo on itself. The slab was cut from the crystal at rev-vdW-DF2's lattice (a = 3.149 Å), and is 9.7 Å thick, with its lowest 50% of atoms held. In rev-vdW-DF2 its surface energy is 8% above that of the lowest face that was tried, (110). In rev-vdW-DF2's tests of this slab with Cl, CO and an adatom, a finer k-mesh than the energies' moved an energy of adsorption by up to 0.03 eV (1.5%), a wider cell (where the site was the same) by 0.010 eV (0.6%), and more held layers by 0.06 eV (3.7%), where the percentages are of those energies' mean size.", "method": "Plane-wave PAW DFT. rev-vdW-DF2 made the structures and vibrations, from starts that learned potentials proposed, and r²SCAN+rVV10, optB88-vdW and RPBE are single points on those structures. optB88-vdW is close kin to rev-vdW-DF2, so their agreement shows little, and RPBE has no dispersion, so it binds large fragments too weakly. A star marks what is adsorbed. Each fragment is alone in its cell on a clean face, where a film that grows is crowded and rough. Energies are electronic, with no zero-point energy unless they say so. The slab is Mo84, with its lowest 42 atoms held, in a cell of 1.20 nm² by 25 Å, with a dipole correction. Its k-mesh is 2×2 shifted for structures and 3×3 shifted for energies, which are extrapolated from a Gaussian smearing of 0.2 eV. Each energy had a search for lower electronic states. rev-vdW-DF2's also tested for a magnet, and the other methods have spin only where it found one. Free molecules and solids were relaxed in rev-vdW-DF2 too, in cells and meshes of their own, and each method has one cutoff for them and the slab. Atoms count as bonded within 1.22 times the sum of their covalent radii plus 0.1 Å, and hollows of different stacking aren't told apart. Wavenumbers are with the slab held still, so by the reduced mass the stretch of a bond to one of its atoms is too low, by up to about half where that atom is much the lighter.", "search": "The learned potential PET-MAD relaxed 40 starts, which were made by docking it at random sites. It then tried 16 changes to the lowest. Another learned potential relaxed 96 more starts. DFT relaxed 5 of the proposed structures.", "known_errors": ["Against 9 binding energies of H, O and small molecules on Ru, Rh and Ir, derived from measurements, the mean absolute error was 0.33 eV (29% of the mean size) in rev-vdW-DF2, 0.49 (43%) in r²SCAN+rVV10, 0.33 (29%) in optB88-vdW and 0.29 (25%) in RPBE. In rev-vdW-DF2, all of them were too strong. RPBE's error is mostly that of NH₃ and two alkanes, which it binds too weakly or not at all. In rev-vdW-DF2, 7 differences between them of over 0.2 eV (0.61 on average) were 25% off, and 100% had the right sign. So rev-vdW-DF2 missed our pass mark (0.2 eV and 25%, with differences under 50% off and 85% right in sign). Trends between faces are barely tested. No measured case had a halogen, a precursor or a large ligand, or was on Mo or a compound.", "A random 75 early fragments were searched again, about three times as hard and from another seed. In rev-vdW-DF2 that found a state over 0.1 eV lower (3% of a mean formation energy) in 6 of them, by at most 0.8 eV. The larger ones among them had had about 50 to 65 starts on PET-MAD, where later ones have 112."], "formation_energy_eV": {"reaction": "2 CH4(g) → CH2C* + 3 H2(g)", "rev-vdW-DF2": 1.37, "r²SCAN+rVV10": 1.56, "optB88-vdW": 1.43, "RPBE": 2.09, "range": "0.72 eV, 45% of their mean size (0.19 eV without RPBE)", "signs": "agree"}, "in_rev-vdW-DF2": {"bonded": "C to 4 Mo; C to 1 Mo", "bonds_to_the_slab_Å": {"C1–Mo(s)": [2.12, 2.17, 2.19, 2.23], "C2–Mo(s)": [2.29]}, "own_bonds_Å": {"C1–C2": 1.43, "C2–H3": 1.1, "C2–H4": 1.1}, "bader_charge_e": -1.12, "bader_charges_e": {"C1": -0.91, "C2": -0.24, "H3": 0.02, "H4": 0.01}, "work_function_eV": {"clean": 4.27, "with_it": 4.22}, "d_band_centre_of_the_bonded_atoms_when_clean_eV": -0.17, "largest_move_of_a_slab_atom_Å": 0.19, "wavenumbers_cm-1": "163 237 334 400 492 555 782 964 1182 1390 2942 3015", "poses_and_their_eV_above_it_on_the_structures_mesh": [["C to 4 Mo; C to 1 Mo", 0.0], ["C to 4 Mo (×2); H to 1 Mo", 0.19], ["C to 2 Mo (×2); H to 1 Mo", 0.69]], "structure_Å": "C1 0.00 0.00 0.50; C2 0.14 -0.66 1.76; H3 -0.62 -0.52 2.54; H4 1.14 -0.91 2.15; Mo(s) 1.03 -0.22 -1.39; Mo(s) -1.69 0.33 -0.73; Mo(s) 0.21 2.16 0.04; Mo(s) -0.55 -2.08 0.11"}, "run_times": ["a search for a fragment's poses with the learned potential PET-MAD (88 atoms): 113 s on 16 vCPUs (AMD EPYC).", "relaxations with a learned potential, and not DFT (88 atoms): 13 s on one shared H100.", "rev-vdW-DF2 relaxation of a slab, 6 runs (84 to 88 atoms): 71 to 649 s each on 16 vCPUs (AMD EPYC, Intel Xeon).", "rev-vdW-DF2 single point on a slab, with a search for lower electronic states, 3 runs (84 to 88 atoms): 55 to 929 s each on 16 vCPUs (AMD EPYC, Intel Xeon).", "r²SCAN+rVV10 single point on a slab, with a search for lower electronic states, 2 runs (84 to 88 atoms): 183 to 428 s each on 16 vCPUs (AMD EPYC, Intel Xeon).", "optB88-vdW single point on a slab, with a search for lower electronic states, 2 runs (84 to 88 atoms): 81 to 105 s each on 16 vCPUs (AMD EPYC, Intel Xeon).", "RPBE single point on a slab, with a search for lower electronic states, 2 runs (84 to 88 atoms): 135 to 168 s each on 16 vCPUs (Intel Xeon).", "rev-vdW-DF2 force constants of an adsorbate by finite differences in the DFT code (88 atoms): 749 s on 16 vCPUs (Intel Xeon)."]}